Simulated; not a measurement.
{"formula": "Sc8CN3S4", "space_group": "R-3m", "property": "orbital make-up of the electronic states", "method": {"name": "r²SCAN, with Löwdin's projections of the states", "program": "our DFT code", "known_error": "In our tests on 61 crystals, our DFT code and VASP agreed within 0.05 eV on a centre and 1 point on a share nine times in ten, but another choice of orbitals often changes a share by 10 to 60% of itself, and typically moves a centre by 0.1 eV, or by 0.3 for an early metal's d and 0.7 for a metal's p."}, "notes": ["Our DFT code projects the states on free atoms' orbitals, made orthogonal by Löwdin's method, and our own script averages over energy, so counts and shares are approximate.", "A shell's centre is the mean energy of the middle 80% of its filled states, over all its element's atoms, and its marks are the means around their 10% and 90% points. Its count includes its share of the bonds, so a formally empty shell has one too.", "What a shell has below the lowest energy that is counted, as in the 2s bands of N, O and F, is left out, so its count can be short.", "Energies are from the Fermi level, and states are counted down to −12 eV. A shell may have gaps between its marks, so its centre is a mean and needn't be a level. Weight in a distant band can pull a mark far out, and the centre too.", "Densities of states are of both spins, and are converged to about 5%, except beside narrow peaks and in dips. Those at the Fermi level are averaged over about 0.1 eV, so beside a steep edge they take in its tail.", "The rest of the states lies in shells that aren't named, such as most elements' outer s, or in no orbital, as between the atoms. Most metals' empty p shells aren't projected on, so their neighbours' counts and shares take in part of that weight.", "The d shell of Sc is wide enough to take in part of the neighbours' states, so its weight in the filled states and at the Fermi level can be too high."], "structure": {"cell": {"a": 6.784, "c": 17.491}, "sites": [["Sc", "6c", 0, 0, 0.2653], ["Sc", "18h", 0.1663, 0.8337, 0.0687], ["C", "3a", 0, 0, 0], ["N", "9e", 0.5, 0, 0], ["S", "3b", 0, 0, 0.5], ["S", "9d", 0.5, 0, 0.5]], "relaxed_in": "r²SCAN", "starting_structure": "a calculated one from the Alexandria database"}, "values": {"filled_shells": {"Sc 3d": {"electrons_per_atom": 1.6, "centre_eV": -3.58, "lower_mark_eV": -6.1, "upper_mark_eV": -0.4}, "C 2p": {"electrons_per_atom": 3.5, "centre_eV": -2.7, "lower_mark_eV": -4.1, "upper_mark_eV": -2.2}, "N 2p": {"electrons_per_atom": 4.3, "centre_eV": -4.17, "lower_mark_eV": -5.4, "upper_mark_eV": -3.4}, "S 3p": {"electrons_per_atom": 4.8, "centre_eV": -4.98, "lower_mark_eV": -6.5, "upper_mark_eV": -3.2}}, "states_at_the_fermi_level_per_eV_per_atom": 0.32, "mean_states_per_eV_per_atom_in_ranges_from_the_fermi_level": {"−1.5 to 0 eV": 0.13, "−0.3 to 0 eV": 0.27, "0 to 0.3 eV": 0.36, "0 to 1.5 eV": 0.4}, "shares_at_the_fermi_level_percent": {"Sc 3d": 87, "S 3p": 5, "N 2p": 3, "C 2p": 1, "the rest": 4}, "states_at_the_fermi_level_per_eV_per_atom_of_its_element": {"Sc 3d": 0.55, "C 2p": 0.065, "N 2p": 0.047, "S 3p": 0.062}}, "ground_state": {"method": "r²SCAN", "program": "our DFT code", "energy_above_hull_meV_per_atom": 36, "magnetic_order": "none"}, "notes_on_the_results": {"notes": ["Within 1.5 eV of the Fermi level the density of states, per eV and atom and averaged over about 0.1 eV, is highest (0.59) at +1.20 eV. Unaveraged, it is under 0.002, as in a gap or a very light band, from about −1.63 to −1.38 eV."]}, "run_times": {"this_property": ["Our DFT code, r²SCAN single point with density of states (16 atoms, 7×7×7 k-mesh, 12×12×12 k-mesh for the density of states): 30 s on 16 vCPUs (AMD EPYC)."]}}